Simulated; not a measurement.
{"material": "amorphous Si₆₉Mg₁₉B₁₂ oxide", "family": "silicate glasses and oxynitrides", "design": {"base": "Si", "second": "Mg", "second_percent": 19, "third": "B", "third_percent": 12, "fourth": null, "fourth_percent": 0, "nitrogen": 0}, "nominal_atomic_percent": {"B": 4.36, "Mg": 6.91, "O": 63.64, "Si": 25.09}, "method": "One cell of this glass, which learned potentials quenched from the melt and DFT then relaxed. One cell's values scatter about the glass's. Springs kept the hot anions from pairing. So fast a quench leaves more disorder than a real glass has, and the composition may really crystallise or unmix. VASP then calculated the cells in r²SCAN+rVV10 at one k-point, without spin. A cell counts as relaxed if no force is over 0.15 eV/Å. A learned potential proposes how the ions follow a strain or a field, and directions in which it slides are pinned. That can leave one cell's modulus a fifth too high. The moduli are Voigt's averages, an upper bound. Neighbours are counted within 1.32 times the cation's usual distance to its three nearest anions, and their means are over the cations. The mean bond length averages each kind of bond's median. The formation energy is from the elements' crystals and molecules, whose runs had their own cutoff and k-meshes, with no correction. The electrons' responses are plain r²SCAN's. The spectrum is of independent electrons on a finer mesh, with the empty bands raised by HSE06's shift. Tauc's line is fitted where α is 30,000 to 200,000 per cm, and no gap is given where it ends well below the cells' lowest transitions. The index is at 633 nm, from ε∞ in a finite field, with that spectrum's dispersion.", "check_against_measurements": {"summary": "Against measurements on dense films and bulk glasses of oxides and oxynitrides, this method's mean error, and its root-mean-square error in a change, were: density 1% low and 5% (45 cases); Young's modulus 18% low and 21% (29 cases); index 1% high and 3% (34 cases); dielectric constant κ 3% low and 37% (76 cases); Tauc gap 13% low and 23% (31 cases, and 1 with no value). Over amorphous materials of all sorts, they were 1% high and 2% for 50 bond lengths, and 1% high and 13% for 53 coordination numbers. No formation energy or thermal conductivity was compared.", "properties": {"density": {"bar": "met", "least_change_taken_as_resolved": "12%"}, "Young's modulus": {"bar": "missed, with an error in a change of 21% (23% among films), against a bar of 11% and 64% for predicting no change", "least_change_taken_as_resolved": "26%"}, "refractive index": {"bar": "missed, with an error in a change of 4.1% among films, against a bar of 3.5% and 19% for predicting no change", "least_change_taken_as_resolved": "7%"}, "dielectric constant κ": {"bar": "missed, with an error in a change of 37% (45% among films), against a bar of 15% and 90% for predicting no change", "least_change_taken_as_resolved": "57%"}, "Tauc gap": {"bar": "missed, with an error in a change of 23%, against a bar of 9% and 39% for predicting no change", "least_change_taken_as_resolved": "26%"}, "mean bond length": {"bar": "missed, with an error in a change of 2.7% among films, against a bar of 2% and 22% for predicting no change", "least_change_taken_as_resolved": "4%"}, "mean coordination number": {"bar": "missed, with an error in a change of 13% (15% among films), against a bar of 10% and 69% for predicting no change", "least_change_taken_as_resolved": "17%"}}}, "atoms_in_the_cell": {"B": 6, "Mg": 6, "O": 65, "Si": 25}, "density_g_per_cm3": 2.324, "youngs_modulus_gpa": 79.133, "mean_coordination": 4.0, "mean_bond_length_angstrom": 1.679, "formation_energy_ev_per_atom": -2.901, "static_dielectric_constant": 4.515, "refractive_index": 1.5, "tauc_gap_ev": 7.131, "bulk_modulus_gpa": 50.489, "shear_modulus_gpa": 31.94, "electronic_dielectric_constant": 2.225, "hse06_gap_between_levels_at_gamma_ev": 6.293, "failures": [], "structure_from_the_learned_potential": {"cubic_cell_side_angstrom": 11.207, "positions_angstrom": {"B": [[10.932, 1.004, 1.067], [5.227, 7.514, 11.064], [8.741, 4.435, 4.427], [0.972, 0.193, 5.682], [0.187, 3.277, 8.094], [0.513, 8.603, 7.493]], "Mg": [[0.684, 5.584, 0.243], [5.486, 11.069, 3.496], [0.834, 3.074, 5.17], [3.407, 3.252, 7.581], [9.827, 7.117, 2.846], [10.606, 9.952, 3.704]], "O": [[0.953, 1.394, 1.445], [1.008, 5.869, 3.808], [8.573, 4.353, 5.833], [10.098, 6.413, 6.51], [5.973, 2.439, 2.042], [1.901, 9.177, 11.121], [8.592, 2.323, 1.773], [3.923, 9.767, 8.498], [3.334, 2.248, 1.538], [4.6, 3.844, 4.002], [10.439, 8.896, 7.204], [3.511, 4.751, 8.695], [6.742, 10.187, 5.09], [3.612, 7.256, 7.901], [10.388, 11.12, 1.724], [2.426, 6.662, 10.27], [4.153, 7.986, 0.601], [0.438, 1.264, 5.205], [8.322, 9.664, 0.776], [5.219, 2.743, 10.803], [2.767, 3.034, 5.697], [8.907, 4.877, 8.34], [10.175, 8.171, 4.547], [7.804, 7.737, 2.436], [5.73, 8.576, 6.992], [5.466, 0.282, 7.245], [5.172, 2.728, 6.339], [10.821, 3.445, 9.27], [10.594, 9.74, 10.664], [8.791, 3.813, 10.781], [3.593, 6.169, 3.32], [4.336, 1.168, 4.32], [1.288, 8.066, 6.479], [10.23, 4.104, 4.141], [1.27, 2.408, 7.998], [2.136, 8.218, 3.871], [11.012, 3.943, 6.928], [8.191, 8.291, 6.359], [3.488, 9.174, 5.926], [3.34, 1.178, 8.419], [6.455, 7.949, 0.207], [10.51, 8.695, 1.991], [9.315, 10.903, 4.749], [10.254, 1.59, 0.03], [10.645, 5.485, 1.859], [7.618, 1.472, 10.717], [5.023, 6.66, 10.013], [6.027, 9.78, 2.207], [1.845, 7.021, 1.516], [6.496, 2.318, 8.496], [1.537, 3.904, 0.433], [4.464, 4.535, 1.428], [10.485, 5.89, 10.236], [1.125, 10.236, 4.879], [1.429, 11.166, 6.99], [8.528, 5.878, 3.94], [6.121, 5.721, 2.886], [1.043, 8.81, 8.722], [6.395, 7.562, 4.662], [7.576, 1.294, 6.187], [1.191, 3.455, 2.972], [5.402, 0.335, 9.863], [7.227, 0.974, 3.641], [7.771, 3.589, 3.807], [1.224, 0.085, 9.592]], "Si": [[4.732, 2.966, 1.125], [2.607, 7.77, 0.254], [7.178, 6.699, 3.543], [2.01, 8.913, 5.314], [9.73, 4.623, 9.721], [6.217, 1.748, 9.999], [1.723, 0.867, 8.281], [4.161, 2.6, 4.965], [3.655, 6.229, 9.184], [7.395, 2.402, 2.837], [0.085, 4.698, 3.07], [7.049, 8.878, 1.427], [0.856, 9.749, 10.014], [6.253, 1.696, 7.012], [8.819, 2.323, 0.183], [4.545, 0.034, 8.537], [9.922, 9.728, 0.935], [4.161, 8.642, 7.323], [9.599, 4.941, 6.891], [6.77, 8.679, 5.774], [9.738, 7.938, 6.064], [4.676, 5.049, 2.953], [7.883, 0.225, 4.976], [2.143, 6.801, 3.133], [1.779, 2.797, 1.506]]}}, "structure_relaxed_by_dft": {"cubic_cell_side_angstrom": 11.175, "positions_angstrom": {"B": [[10.914, 0.99, 1.04], [5.224, 7.459, 11.019], [8.729, 4.413, 4.443], [0.928, 0.207, 5.688], [0.206, 3.317, 8.124], [0.522, 8.591, 7.464]], "Mg": [[0.695, 5.575, 0.254], [5.449, 11.021, 3.469], [0.782, 3.078, 5.199], [3.38, 3.218, 7.556], [9.796, 7.078, 2.827], [10.59, 9.909, 3.656]], "O": [[0.971, 1.372, 1.414], [1.042, 5.826, 3.812], [8.553, 4.35, 5.851], [10.092, 6.414, 6.505], [5.978, 2.491, 2.02], [1.885, 9.144, 11.106], [8.596, 2.31, 1.777], [3.901, 9.733, 8.482], [3.35, 2.231, 1.513], [4.539, 3.834, 3.984], [10.421, 8.906, 7.16], [3.473, 4.72, 8.656], [6.701, 10.141, 5.054], [3.58, 7.228, 7.862], [10.365, 11.075, 1.698], [2.405, 6.637, 10.233], [4.149, 7.943, 0.587], [0.364, 1.274, 5.238], [8.28, 9.637, 0.78], [5.218, 2.768, 10.745], [2.723, 2.999, 5.688], [8.885, 4.906, 8.351], [10.183, 8.136, 4.511], [7.779, 7.711, 2.447], [5.719, 8.543, 6.986], [5.446, 0.272, 7.213], [5.141, 2.712, 6.303], [10.836, 3.546, 9.305], [10.543, 9.7, 10.608], [8.778, 3.831, 10.78], [3.617, 6.196, 3.316], [4.304, 1.152, 4.29], [1.295, 8.05, 6.449], [10.228, 4.082, 4.165], [1.26, 2.415, 8.027], [2.114, 8.214, 3.843], [10.985, 3.952, 6.945], [8.177, 8.27, 6.307], [3.487, 9.162, 5.898], [3.331, 1.177, 8.396], [6.457, 7.873, 0.21], [10.483, 8.646, 1.96], [9.279, 10.833, 4.696], [10.233, 1.583, 0.008], [10.624, 5.454, 1.87], [7.607, 1.485, 10.679], [5.002, 6.621, 9.96], [5.976, 9.727, 2.184], [1.841, 6.983, 1.513], [6.492, 2.309, 8.446], [1.55, 3.896, 0.427], [4.422, 4.546, 1.408], [10.43, 5.968, 10.271], [1.121, 10.233, 4.864], [1.409, 11.141, 6.99], [8.518, 5.851, 3.94], [6.126, 5.66, 2.872], [1.047, 8.776, 8.698], [6.353, 7.505, 4.657], [7.556, 1.275, 6.142], [1.202, 3.418, 2.958], [5.392, 0.341, 9.838], [7.186, 0.956, 3.603], [7.768, 3.553, 3.831], [1.222, 0.082, 9.59]], "Si": [[4.728, 2.982, 1.099], [2.599, 7.739, 0.255], [7.157, 6.657, 3.542], [2.007, 8.908, 5.286], [9.7, 4.69, 9.743], [6.208, 1.758, 9.955], [1.711, 0.873, 8.28], [4.114, 2.581, 4.941], [3.629, 6.2, 9.142], [7.386, 2.396, 2.828], [0.108, 4.665, 3.075], [7.019, 8.829, 1.423], [0.85, 9.712, 9.988], [6.234, 1.684, 6.964], [8.808, 2.328, 0.185], [4.533, 0.029, 8.514], [9.881, 9.684, 0.914], [4.145, 8.614, 7.3], [9.58, 4.951, 6.902], [6.739, 8.639, 5.75], [9.727, 7.93, 6.029], [4.658, 5.038, 2.939], [7.851, 0.202, 4.929], [2.149, 6.784, 3.129], [1.794, 2.776, 1.492]]}}, "run_times": ["melt and quench on the learned potential PET-MAD-S 1.6 (with VASP's single points, to correct its pressure), 6 runs (99 to 102 atoms): 6,117 to 7,112 s each on 4 vCPUs (AMD EPYC).", "r²SCAN+rVV10 relaxation in VASP, 6 runs (99 to 102 atoms): 208 to 603 s each on 16 vCPUs (AMD EPYC, Intel Xeon).", "r²SCAN response to a field in VASP, 4 runs (99 to 102 atoms): 679 to 1,525 s each on 16 vCPUs (AMD EPYC, Intel Xeon).", "r²SCAN response to a field in VASP (again, by damped steps, as the Born charges had missed their sum rule), 3 runs (99 to 102 atoms): 935 to 2,017 s each on 16 vCPUs (AMD EPYC, Intel Xeon).", "r²SCAN+rVV10 force constants in VASP, 4 runs (99 to 102 atoms): 490 to 934 s each on 16 vCPUs (AMD EPYC).", "r²SCAN+rVV10 elastic constants in VASP, 6 runs (99 to 102 atoms): 599 to 950 s each on 16 vCPUs (AMD EPYC, Intel Xeon).", "HSE06 levels in VASP, 4 runs (99 to 102 atoms): 120 to 160 s each on 16 vCPUs (AMD EPYC, Intel Xeon).", "r²SCAN optical spectrum in VASP, 4 runs (99 to 102 atoms): 369 to 833 s each on 16 vCPUs (AMD EPYC, Intel Xeon)."]}